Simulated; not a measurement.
{"fragment": "MoOCl4", "formula": "MoOCl4", "covered_by": "Si*, 12 in the cell, or 10.7 a nm²", "face": "Mo(110)", "about": "Part of a network of reactions for the thermal atomic layer deposition of Mo on itself. The slab was cut from the crystal at rev-vdW-DF2's lattice (a = 3.149 Å), and is 6.7 Å thick, with its lowest 50% of atoms held. In rev-vdW-DF2's tests of this slab with Cl, CO and an adatom, a finer k-mesh than the energies' moved an energy of adsorption by up to 0.03 eV (1.5%), a wider cell (where the site was the same) by 0.02 eV (0.8%), and more held layers by 0.02 eV (0.9%), where the percentages are of those energies' mean size. ", "method": "Plane-wave PAW DFT in our DFT code. rev-vdW-DF2 made the structures and vibrations, from starts that learned potentials proposed, and r²SCAN+rVV10, optB88-vdW and RPBE are single points on those structures. optB88-vdW is close kin to rev-vdW-DF2, so their agreement shows little. RPBE has no dispersion, so it binds large fragments too weakly, to the slab and to each other. A star marks what is adsorbed. Energies are electronic, with no zero-point energy unless they say so. PET-MAD ran with D3 dispersion. The slab is Mo64, with its lowest 32 atoms held, in a cell of 1.12 nm² by 27.5 Å, with a dipole correction. Its k-mesh is 2×2 shifted for structures and 3×3 for energies, which are extrapolated from a Gaussian smearing of 0.2 eV. Each energy had a search for lower electronic states. rev-vdW-DF2's also tested for a magnet, and the other methods have spin only where it found one. In a bond or a structure the slab's atoms are marked (s) and the layer's (l), and z is from the slab's highest atom under the layer alone. Atoms count as bonded within 1.22 times the sum of their covalent radii plus 0.1 Å, and hollows of different stacking aren't told apart. Wavenumbers are with the slab held still, so by the reduced mass the stretch of a bond to one of its atoms is too low, by up to about half where that atom is much the lighter. The layer is held still too, so the stretch of a heavy atom's bond to one of its light atoms can be several times too low. The layer serves as the surface. Its atoms stay near their places in the lowest arrangement found in which all touch the slab, and none of the slab's moves by over about 1.8 Å. Each energy is taken against that layer alone. Whatever the equation names is added to the whole layer. Whether such a layer would form, or last at a process's temperature, isn't tested here.", "the_layer_alone_in_rev-vdW-DF2": {"copies_by_their_bonds": {"Si to 4 Mo": 8, "Si to 3 Mo": 4}, "contacts_of_bonding_length_between_copies": {"Si–Si": 12}}, "known_errors": ["Against 9 binding energies of H, O and small molecules on Ru, Rh and Ir, derived from measurements, the mean absolute error was 0.33 eV (29% of the mean size) in rev-vdW-DF2, 0.49 (43%) in r²SCAN+rVV10, 0.33 (29%) in optB88-vdW and 0.29 (25%) in RPBE. In rev-vdW-DF2, all of them were too strong. RPBE's error is mostly that of NH₃ and two alkanes, which it binds too weakly or not at all. In rev-vdW-DF2, 7 differences between them of over 0.2 eV (0.61 on average) were 25% off, and 100% had the right sign. So rev-vdW-DF2 missed our pass mark (0.2 eV and 25%, with differences under 50% off and 85% right in sign). Trends between faces are barely tested. No measured case had a halogen, a precursor or a large ligand, or was on Mo or a compound.", "In all 26 whole reactions that were checked against tabulated enthalpies (of metal halides, carbonyls and RuO₄), all four methods put the way from the gaseous precursor to the film too far uphill, by a mean 1.6 to 1.9 eV a molecule (47% to 57% of the mean size). Their spread doesn't show this error, and how it's shared among the steps is unknown.", "That check is of clean faces. Among spectators only two values were checked, water's binding among O on Ru and CO's barrier to burning among O on Rh (with 0.44 of a layer, against the measured 0.5), and the mean absolute error was 0.18 eV (20% of the mean size) in rev-vdW-DF2, 0.33 (37%) in r²SCAN+rVV10, 0.18 (21%) in optB88-vdW and 0.27 (30%) in RPBE. These are too few for a pass.", "A lower arrangement may exist. A fragment that is no step's reactant has seldom had such a start.", "Of 161 random states and tops on covered faces, a search twice as long from another seed found one lower by over 0.1 eV for 29 (18%), by 1.12 eV at most, and only a higher one for 25. It found one for 1 of the 2 that had none.", "In 14 random cases with no spin in the narrower cells, VASP's r²SCAN+rVV10 gave the saddles' heights over their two ends within 0.008 eV of this program's on average (1.0% of their mean size), and 0.04 eV at worst."], "search": "The learned potential PET-MAD relaxed 112 starts, and then 96 changes to the lowest. The starts brought the free molecule down onto the layer, and as that could bond its centre to the surface, 72 more were docked. Another learned potential relaxed the lowest again, with more starts. DFT relaxed 6 of the proposed structures.", "reaction": "MoOCl4(g) → MoOCl4*", "its_energy_eV": {"covered": {"rev-vdW-DF2": -2.56, "r²SCAN+rVV10": -3.26, "optB88-vdW": -2.66, "RPBE": -1.32, "range": "1.94 eV, 79% of their mean size (0.70 eV without RPBE)", "signs": "agree"}, "clean": {"rev-vdW-DF2": -6.07, "r²SCAN+rVV10": -6.79, "optB88-vdW": -5.98, "RPBE": -3.88}}, "rise_from_the_clean_face_eV": {"rev-vdW-DF2": 3.52, "r²SCAN+rVV10": 3.54, "optB88-vdW": 3.32, "RPBE": 2.57, "range": "0.97 eV, 30% of their mean size (0.22 eV without RPBE)", "signs": "agree"}, "in_rev-vdW-DF2": {"bonded": "Mo to 1 Si; Cl to 1 Si; O to 1 Si", "bonded_on_the_clean_face": "Mo to 4 Mo; Cl to 3 Mo (×2); Cl to 2 Mo; O to 3 Mo", "bonds_to_the_slab_Å": {"Mo1–Si(l)": [2.72], "Cl4–Si(l)": [2.13], "O6–Si(l)": [1.64]}, "own_bonds_Å": {"Mo1–Cl2": 2.26, "Mo1–Cl3": 2.29, "Mo1–Cl4": 2.85, "Mo1–Cl5": 2.29, "Mo1–O6": 1.91}, "bader_charge_e": -1.56, "bader_charges_e": {"Mo1": 1.79, "Cl2": -0.44, "Cl3": -0.43, "Cl4": -0.69, "Cl5": -0.47, "O6": -1.32}, "work_function_eV": {"the_layer_alone": 5.19, "with_it": 5.67}, "moment_of_the_cell_μB": 1.31, "structure_Å": "Mo1 0.00 0.00 4.46; Cl2 2.03 0.94 4.78; Cl3 -1.05 0.62 6.39; Cl4 -2.59 -1.05 3.89; Cl5 0.46 -2.17 5.04; O6 -0.74 1.38 3.36; Si(l) 0.25 -1.10 1.98; Si(l) -2.72 -1.05 1.76; Si(l) -0.90 1.73 1.76"}, "doubts": ["Some of these results are doubtful; see the notes after them."], "notes_on_the_results": {"doubts": ["MoOCl4* moves an atom of the slab or the layer by 0.83 Å, so it doesn't simply lie on the face as that was cut.", "In rev-vdW-DF2 2 of 6 starts of MoOCl4* didn't stay as they were. The lowest of those became MoOCl2* + 2 Cl*, 0.93 eV below the given state, which may be short-lived.", "On PET-MAD 23 of 112 starts of MoOCl4* broke up, so it may split as it lands. Its state is only the lowest that stayed whole.", "In MoOCl4* one Mo–Cl bond is 2.85 Å, against another's 2.26, so that ligand has nearly left.", "In rev-vdW-DF2 2 of 4 starts of MoOCl4* on the clean face didn't stay as they were. The lowest of those became MoOCl2* + 2 Cl*, 1.17 eV below the given state, which may be short-lived.", "On PET-MAD 63 of 64 starts of MoOCl4* on the clean face broke up, so it may split as it lands. Its state is only the lowest that stayed whole."]}, "run_times": ["a search for a fragment's layers with the learned potential PET-MAD (89 atoms): 1,412 s on 16 vCPUs (AMD EPYC).", "anneals by molecular dynamics, and relaxations with a learned potential, and not DFT (76 atoms): 113 s on one shared H100.", "relaxations with a learned potential, and not DFT, 2 runs (76 to 82 atoms): 1 to 28 s each on one shared H100.", "rev-vdW-DF2 relaxation of a slab in our DFT code, 11 runs (76 to 82 atoms): 47 to 1,320 s each on 16 vCPUs (AMD EPYC, Intel Xeon).", "rev-vdW-DF2 single point on a slab in our DFT code, with a search for lower electronic states, 4 runs (76 to 82 atoms): 39 to 696 s each on 16 vCPUs (AMD EPYC).", "a search for a fragment's poses with the learned potential PET-MAD (82 atoms): 1,279 s on 16 vCPUs (Intel Xeon).", "r²SCAN+rVV10 single point on a slab in our DFT code, with a search for lower electronic states, 2 runs (76 to 82 atoms): 149 to 2,112 s each on 16 vCPUs (AMD EPYC, Intel Xeon).", "optB88-vdW single point on a slab in our DFT code, with a search for lower electronic states, 2 runs (76 to 82 atoms): 47 to 624 s each on 16 vCPUs (AMD EPYC, Intel Xeon).", "RPBE single point on a slab in our DFT code, with a search for lower electronic states, 2 runs (76 to 82 atoms): 33 to 365 s each on 16 vCPUs (AMD EPYC).", "rev-vdW-DF2 force constants of an adsorbate by finite differences in our DFT code (82 atoms): 1,449 s on 16 vCPUs (AMD EPYC)."]}